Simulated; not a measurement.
{"subject": "A step of wet etching: the Si–Si bond of SiHF–Si on an edge of a ten-atom cage cut from silicon and capped with H, as on a (100) face, attacked in water by water, helped by NH₃, with 3 further water molecules", "context": "The cluster is a free molecule that stands for one site of silicon, with no lattice to hold it. The etchant is met in ammonia and the SC-1 clean. Clusters and etchants are crossed systematically, so this needn't be a workable etch, and one step's rate isn't a film's etch rate.", "cluster_smiles": "F[SiH:1]1[SiH]2[SiH2][SiH]3[SiH2][SiH]([SiH2]2)[SiH2][SiH:2]1[SiH2]3", "etchant_smiles": "[OH2:3].N", "numbered_atoms": "1 is the centre, 2 leaves it, and 3 or an atom like it attacks. Protons on N, O, S and halogens are free to move, so the names are of the starting forms.", "total_charge": 0, "method": {"search": "A learned potential (OrbMol-v2), with a correction for the solvent that we fitted to DFT, searched at random for the complexes, intermediates and saddles, with protons passing directly or by way of the other molecules. It kept only paths on which the named etchant breaks the named bond, though a water may bind the centre too, and which leave the cluster's other bonds whole. So an attack by another of the molecules, on another bond or on a capping group may be faster. Most of that search ran on a quicker network that we taught to copy the potential, which then refined the lowest. All structures are closed shells, so no path by way of radicals, or of the solid's own electrons and holes, was searched.", "structures_and_vibrations": "B3LYP-D4 in PySCF, in a C-PCM continuum of water with SMD's radii (but at least 2 Å for metals), then converged the lowest candidates, followed each saddle downhill to both its ends by relaxations in short steps, and gave the vibrations, by differences of its forces. Its basis is def2-SVP on H to F, and def2-TZVP on heavier atoms without the main groups' f functions, with diffuse functions on N, chalcogens and halogens. Every structure, vibration and energy here is from DFT or beyond. ", "energies": "Final energies are single points by PySCF, in the def2-TZVPD basis with density fitting, in SMD's continuum of water at 25 °C, with SMD18's radii for Br and I and at least 2 Å for each metal. Elements past Kr have def2's scalar-relativistic core potentials, and there is no other relativity, no spin–orbit coupling and no counterpoise correction. The second continuum is C-PCM, with 1.2 times the van der Waals radii (1.32 Å for H, and at least 2.4 Å for metals) and no surface tensions. The values in a vacuum are on the same structures. There most ions with two or more negative charges don't bind their last electrons, which only the basis holds in. CCSD(T) is a composite estimate of its basis limit in a vacuum, with ωB97M-V's solvation energy added: Hartree–Fock in quadruple zeta, MP2's correlation extrapolated from triple and quadruple zeta (both by PySCF), and Psi4's DLPNO-CCSD(T) less its local MP2 in triple zeta, with its normal cut-offs, but for a tight one on pairs and looser ones on triples. The bases are jun-cc-pV(n+d)Z for H, B to F and Al to Cl, cc-pwCVnZ for the d block, and aug-cc-pwCVnZ less its highest diffuse shell for the heavier p block, with core potentials from Cu on. The d block's outer cores and the heavier p block's d shells are correlated, and other cores are frozen. On 14 small reactions of ours, the local approximation was 0.014 eV (0.6% of their mean size) from canonical CCSD(T) on average, and at most 0.04 eV (3%), and bound every complex a little too weakly.", "charges_and_bond_orders": "Charges, Wiberg's bond orders (both in intrinsic atomic orbitals) and frontier levels are ωB97M-V's in SMD. Atoms are numbered by their lines in that point's own structure, and angles are in degrees.", "free_energies": "A free energy adds to each method's energy the zero-point and thermal terms of a rigid rotor and harmonic oscillator, with Grimme's free-rotor entropy for soft modes, at 1 mol/L. Each state is the lowest arrangement that was found for it, with no symmetry number or entropy of conformers, so values are for one bond. Changes of conformer and of hydrogen bonds, the moves of protons away from an intermediate's centre or within the reactants' and products' complexes, and a metal's uptake of water are all taken to be fast.", "barriers_and_rates": "The barrier is the largest rise in free energy along the path, from the separate reactants, their complex, or any intermediate that is reached before that rise's top. B3LYP-D4, with estimated thermal terms, judges which minima off the path are so reached. But where such a minimum seemed deep enough to raise the barrier, and its way in lay within about 30 kJ/mol of that top, ωB97M-V at 25 °C settles it for all methods. Every method's barrier is along the path that is lowest by ωB97M-V, which needn't be its own lowest. Rates are Eyring's, with no tunnelling or recrossing. The continuum is that of pure water at 25 °C at every temperature, which is a rough stand-in for a hot or concentrated bath, and its own entropy is counted in the energy. Bringing molecules together costs a gas's entropy here, so a barrier from the separate reactants probably grows too fast with temperature, by roughly 15 kJ/mol in 100 K, and these rates give no reliable activation energy."}, "known_errors": "These calculations missed their check against measurements, in every method. On 31 measured rates of molecules in water, ωB97M-V's barriers are 13 kJ/mol (17%) off on average, which is over a hundredfold in rate. It orders 49 of 53 clearly different pairs of molecules' rates rightly, but its differences are about as far off as the measured ones are large. Against 19 etch rates of Si, Ge and their compounds, each taken as one site's barrier, it's 27 kJ/mol (30%) off, and orders only 16 of 21 clear pairs rightly, so it doesn't predict selectivities. Its 22 activation energies are 30 kJ/mol (51%) too low on average. No molecule tested an oxidation, fluoride's attack on Si, or any bond of Si or Ge but Si–O, and nothing tested HfO₂, ZrO₂, a low-k film or any III–V compound but AlN. For Si–Si and Si–H bonds, ωB97M-V's barriers are 4 kJ/mol (5%) off on average against five etch rates of silicon, in baths with no oxidant. Water's own path also runs in such a bath, so a barrier above water's doesn't mean that this etchant slows the step. In our own tests, three new searches in place of the one, with an earlier and less thorough way of following them up, moved 102 barriers by 4 kJ/mol (6%) on average, 13 of them by over 10, and by at most 26. Converging and vibrating the structures again in a triple-zeta basis on every atom moved 21 smaller cases' barriers by 1.2 kJ/mol (1.4%) on average, and by at most 4. The forces leave out the grid's response. Adding it, on a finer grid, moved 34 structures' free energies by 0.3 kJ/mol on average (0.4% of a typical barrier), and by at most 3.", "separate_reactants": {"about": "The zero of every level is the cluster alone at 1 mol/L, and the etchant together with its waters at 1 mol/L, each in the continuum.", "cluster": {"centre": "Si2", "centre's_charge": 0.78, "centre's_neighbours": [{"atoms": "Si2–Si10", "group": "SiH(Si)(Si), which leaves", "length_ang": 2.346, "bond_order": 0.96, "charge": -0.01}, {"atoms": "Si2–F1", "group": "F", "length_ang": 1.648, "bond_order": 0.6, "charge": -0.59, "hydrogen_bonds_accepted": 0, "angle_from_the_leaving_atom": 109}, {"atoms": "Si2–Si3", "group": "SiH(Si)(Si)", "length_ang": 2.346, "bond_order": 0.96, "charge": -0.01, "angle_from_the_leaving_atom": 111}, {"atoms": "Si2–H12", "group": "H", "length_ang": 1.487, "bond_order": 0.92, "charge": -0.13, "angle_from_the_leaving_atom": 111}], "highest_filled_eV": -9.369, "lowest_empty_eV": 0.244}, "etchant_with_its_waters": {"molecules": "NH₃ + 4 H₂O", "highest_filled_eV": -10.638, "imaginary_modes_counted_as_real_per_cm": ["34i"]}}, "mechanism": "associative: the centre takes a new group, and the bond breaks afterwards", "lowest_path_found": [{"point": "the reactants' complex", "molecules": "Si₁₀H₁₅F + NH₃ + 4 H₂O", "free_energy_at_25_C_kJ_per_mol": {"ωB97M-V": 23.9, "PBE0-D3(BJ)": 32.2, "r²SCAN-D4": 27.9, "LC-ωPBE-D3(BJ)": 25.9, "ωB97M-V in C-PCM": 26.2}, "energy_without_thermal_terms_by_ωB97M-V_kJ_per_mol": -40.8, "centre": "Si2", "centre's_charge": 0.76, "centre's_neighbours": [{"atoms": "Si2–Si10", "group": "SiH(Si)(Si), which leaves", "length_ang": 2.347, "bond_order": 0.96, "charge": 0.01}, {"atoms": "Si2–F1", "group": "F", "length_ang": 1.674, "bond_order": 0.55, "charge": -0.62, "hydrogen_bonds_accepted": 0, "angle_from_the_leaving_atom": 102}, {"atoms": "Si2–Si3", "group": "SiH(Si)(Si)", "length_ang": 2.347, "bond_order": 0.96, "charge": 0.01, "angle_from_the_leaving_atom": 112}, {"atoms": "Si2–H17", "group": "H", "length_ang": 1.479, "bond_order": 0.93, "charge": -0.13, "angle_from_the_leaving_atom": 118}]}, {"point": "saddle 1", "what": "Between the two ends of its descents, Si2–O16 forms and H41 moves from O16 to N13.", "unstable_mode_per_cm": "833i", "that_mode_mostly_changes": ["N13–H41", "O16–H41"], "free_energy_at_25_C_kJ_per_mol": {"ωB97M-V": 26.6, "PBE0-D3(BJ)": 29.2, "r²SCAN-D4": 23.4, "LC-ωPBE-D3(BJ)": 22.8, "ωB97M-V in C-PCM": 33.5}, "energy_without_thermal_terms_by_ωB97M-V_kJ_per_mol": -34.0, "centre": "Si2", "centre's_charge": 0.78, "centre's_neighbours": [{"atoms": "Si2–Si10", "group": "SiH(Si)(Si), which leaves", "length_ang": 2.354, "bond_order": 0.94, "charge": 0.01}, {"atoms": "Si2–F1", "group": "F", "length_ang": 1.768, "bond_order": 0.42, "charge": -0.67, "hydrogen_bonds_accepted": 0, "angle_from_the_leaving_atom": 92}, {"atoms": "Si2–Si3", "group": "SiH(Si)(Si)", "length_ang": 2.355, "bond_order": 0.94, "charge": 0.0, "angle_from_the_leaving_atom": 112}, {"atoms": "Si2–O16", "group": "OH₂", "length_ang": 1.988, "bond_order": 0.38, "charge": -0.79, "hydrogen_bonds_accepted": 1, "angle_from_the_leaving_atom": 91}, {"atoms": "Si2–H17", "group": "H", "length_ang": 1.487, "bond_order": 0.91, "charge": -0.16, "angle_from_the_leaving_atom": 124}], "other_changing_bonds": [{"atoms": "N13–H41", "length_ang": 1.307, "bond_order": 0.42}, {"atoms": "O16–H41", "length_ang": 1.2, "bond_order": 0.44}]}, {"point": "intermediate 1", "what": "an adduct", "molecules": "Si₁₀H₁₆OF⁻ + NH₄⁺ + 3 H₂O", "free_energy_at_25_C_kJ_per_mol": {"ωB97M-V": 11.0, "PBE0-D3(BJ)": 11.3, "r²SCAN-D4": 7.5, "LC-ωPBE-D3(BJ)": 16.7, "ωB97M-V in C-PCM": 17.8}, "energy_without_thermal_terms_by_ωB97M-V_kJ_per_mol": -62.9, "centre": "Si2", "centre's_charge": 0.97, "centre's_neighbours": [{"atoms": "Si2–Si10", "group": "SiH(Si)(Si), which leaves", "length_ang": 2.484, "bond_order": 0.75, "charge": -0.11}, {"atoms": "Si2–F1", "group": "F", "length_ang": 1.822, "bond_order": 0.36, "charge": -0.65, "hydrogen_bonds_accepted": 1, "angle_from_the_leaving_atom": 174}, {"atoms": "Si2–Si3", "group": "SiH(Si)(Si)", "length_ang": 2.37, "bond_order": 0.89, "charge": -0.04, "angle_from_the_leaving_atom": 97}, {"atoms": "Si2–O16", "group": "OH", "length_ang": 1.696, "bond_order": 0.69, "charge": -0.89, "hydrogen_bonds_accepted": 1, "angle_from_the_leaving_atom": 89}, {"atoms": "Si2–H17", "group": "H", "length_ang": 1.497, "bond_order": 0.85, "charge": -0.2, "angle_from_the_leaving_atom": 89}]}, {"point": "held point 1", "what": "No clearly lower saddle was found for this part, in which Si2–Si10 breaks. So B3LYP-D4 held that bond at a series of lengths, and relaxed each structure from its neighbour, starting from an arrangement that the learned potential had searched for. This is that scan's highest point.", "scan's_lengths_ang": [2.49, 2.6, 2.77, 2.92, 3.08, 3.24, 3.4, 3.56, 3.73, 3.89], "scan's_B3LYP-D4_energies_above_a_minimum_with_the_bond_whole_kJ_per_mol": [7.1, 7.7, 10.0, 12.0, 15.7, 18.9, 22.0, 25.0, 26.8, 27.9], "free_energy_at_25_C_kJ_per_mol": {"ωB97M-V": 25.1, "PBE0-D3(BJ)": 31.7, "r²SCAN-D4": 25.9, "LC-ωPBE-D3(BJ)": 46.8, "ωB97M-V in C-PCM": 30.1}, "energy_without_thermal_terms_by_ωB97M-V_kJ_per_mol": -40.0, "centre": "Si2", "centre's_charge": 1.3, "centre's_neighbours": [{"atoms": "Si2–Si10", "group": "SiH(Si)(Si), which leaves", "length_ang": 3.888, "bond_order": 0.04, "charge": -0.41}, {"atoms": "Si2–F1", "group": "F", "length_ang": 1.639, "bond_order": 0.61, "charge": -0.58, "hydrogen_bonds_accepted": 1, "angle_from_the_leaving_atom": 160}, {"atoms": "Si2–Si3", "group": "SiH(Si)(Si)", "length_ang": 2.35, "bond_order": 0.92, "charge": -0.06, "angle_from_the_leaving_atom": 84}, {"atoms": "Si2–O16", "group": "OH", "length_ang": 1.653, "bond_order": 0.73, "charge": -0.89, "hydrogen_bonds_accepted": 1, "angle_from_the_leaving_atom": 57}, {"atoms": "Si2–H17", "group": "H", "length_ang": 1.484, "bond_order": 0.87, "charge": -0.18, "angle_from_the_leaving_atom": 84}], "other_imaginary_modes_counted_as_real_per_cm": ["9i"]}, {"point": "intermediate 2", "what": "an intermediate with the bond broken and a new group on the centre", "molecules": "Si₁₀H₁₆OF⁻ + NH₄⁺ + 3 H₂O", "free_energy_at_25_C_kJ_per_mol": {"ωB97M-V": 16.5, "PBE0-D3(BJ)": 18.6, "r²SCAN-D4": 13.9, "LC-ωPBE-D3(BJ)": 35.7, "ωB97M-V in C-PCM": 22.8}, "energy_without_thermal_terms_by_ωB97M-V_kJ_per_mol": -49.6, "centre": "Si2", "centre's_charge": 1.29, "centre's_neighbours": [{"atoms": "Si2–Si10", "group": "SiH(Si)(Si), which leaves", "length_ang": 4.182, "bond_order": 0, "charge": -0.38}, {"atoms": "Si2–F1", "group": "F", "length_ang": 1.636, "bond_order": 0.6, "charge": -0.59, "hydrogen_bonds_accepted": 0, "angle_from_the_leaving_atom": 100}, {"atoms": "Si2–Si3", "group": "SiH(Si)(Si)", "length_ang": 2.344, "bond_order": 0.93, "charge": -0.06, "angle_from_the_leaving_atom": 78}, {"atoms": "Si2–O12", "group": "OH", "length_ang": 1.646, "bond_order": 0.77, "charge": -0.87, "hydrogen_bonds_accepted": 2, "angle_from_the_leaving_atom": 43}, {"atoms": "Si2–H17", "group": "H", "length_ang": 1.481, "bond_order": 0.89, "charge": -0.17, "angle_from_the_leaving_atom": 146}]}, {"point": "saddle 2", "what": "Between the two ends of its descents, H33 moves from O12 to Si10.", "unstable_mode_per_cm": "952i", "that_mode_mostly_changes": ["O12–H33", "Si10–H33"], "free_energy_at_25_C_kJ_per_mol": {"ωB97M-V": 24.2, "PBE0-D3(BJ)": 20.4, "r²SCAN-D4": 7.7, "LC-ωPBE-D3(BJ)": 36.2, "ωB97M-V in C-PCM": 29.3}, "energy_without_thermal_terms_by_ωB97M-V_kJ_per_mol": -30.4, "centre": "Si2", "centre's_charge": 1.29, "centre's_neighbours": [{"atoms": "Si2–Si10", "group": "SiH(Si)(Si), which leaves", "length_ang": 4.154, "bond_order": 0, "charge": -0.21}, {"atoms": "Si2–F1", "group": "F", "length_ang": 1.643, "bond_order": 0.59, "charge": -0.6, "hydrogen_bonds_accepted": 0, "angle_from_the_leaving_atom": 101}, {"atoms": "Si2–Si3", "group": "SiH(Si)(Si)", "length_ang": 2.352, "bond_order": 0.91, "charge": -0.07, "angle_from_the_leaving_atom": 81}, {"atoms": "Si2–O12", "group": "OH", "length_ang": 1.619, "bond_order": 0.85, "charge": -0.94, "hydrogen_bonds_accepted": 2, "angle_from_the_leaving_atom": 40}, {"atoms": "Si2–H17", "group": "H", "length_ang": 1.487, "bond_order": 0.88, "charge": -0.19, "angle_from_the_leaving_atom": 147}], "other_changing_bonds": [{"atoms": "Si10–H33", "length_ang": 1.841, "bond_order": 0.54}, {"atoms": "O12–H33", "length_ang": 1.254, "bond_order": 0.37}], "other_imaginary_modes_counted_as_real_per_cm": ["15i"]}, {"point": "the products' complex", "molecules": "Si₁₀H₁₆OF⁻ + NH₄⁺ + 3 H₂O", "free_energy_at_25_C_kJ_per_mol": {"ωB97M-V": -65.2, "PBE0-D3(BJ)": -51.3, "r²SCAN-D4": -65.7, "LC-ωPBE-D3(BJ)": -57.3, "ωB97M-V in C-PCM": -56.6}, "energy_without_thermal_terms_by_ωB97M-V_kJ_per_mol": -121.7, "centre": "Si2", "centre's_charge": 1.29, "centre's_neighbours": [{"atoms": "Si2–Si10", "group": "SiH₂(Si)(Si), which leaves", "length_ang": 4.106, "bond_order": 0, "charge": 0.21}, {"atoms": "Si2–F1", "group": "F", "length_ang": 1.653, "bond_order": 0.57, "charge": -0.61, "hydrogen_bonds_accepted": 0}, {"atoms": "Si2–Si3", "group": "SiH(Si)(Si)", "length_ang": 2.37, "bond_order": 0.89, "charge": -0.08}, {"atoms": "Si2–O14", "group": "O", "length_ang": 1.592, "bond_order": 0.96, "charge": -1.03, "hydrogen_bonds_accepted": 3}, {"atoms": "Si2–H17", "group": "H", "length_ang": 1.491, "bond_order": 0.84, "charge": -0.22}], "imaginary_modes_counted_as_real_per_cm": ["60i", "16i"]}], "barrier": {"at_25_C_kJ_per_mol": {"ωB97M-V": 26.6, "PBE0-D3(BJ)": 32.2, "r²SCAN-D4": 27.9, "LC-ωPBE-D3(BJ)": 46.8, "ωB97M-V in C-PCM": 33.5}, "range_over_the_methods_kJ_per_mol": 20.2, "that_range_as_percent_of_ωB97M-V's_barrier": 76, "by_ωB97M-V_it_runs": "from the separate reactants to saddle 1", "its_parts_by_ωB97M-V_kJ_per_mol": {"energy_in_a_vacuum": -25.4, "the_continuum": -8.6, "zero_point_energy": 2.7, "thermal_enthalpy": -1.0, "minus_T_times_entropy": 58.9}, "the_same_rise_by_the_structures'_B3LYP-D4_kJ_per_mol": 40.9}, "rates": [{"celsius": 25, "barrier_by_ωB97M-V_kJ_per_mol": 26.6, "log10_of_the_rate_per_second_with_1_mol_per_L_of_etchant": {"ωB97M-V": 8.1, "PBE0-D3(BJ)": 7.2, "r²SCAN-D4": 7.9, "LC-ωPBE-D3(BJ)": 4.6, "ωB97M-V in C-PCM": 6.9}, "log10_of_the_dilute_rate_constant_from_the_separate_reactants_by_ωB97M-V_L_per_mol_s": 8.1}, {"celsius": 80, "barrier_by_ωB97M-V_kJ_per_mol": 37.7, "log10_of_the_rate_per_second_with_1_mol_per_L_of_etchant": {"ωB97M-V": 7.3, "PBE0-D3(BJ)": 6.6, "r²SCAN-D4": 7.2, "LC-ωPBE-D3(BJ)": 4.3, "ωB97M-V in C-PCM": 6.3}}], "net_reaction": {"about": "That bond's reaction with the neutral reagent, between separate molecules in the continuum with no explicit water, each at 1 mol/L but for water, which is pure. Against eight measured equilibria, ωB97M-V's net reactions are 28 kJ/mol (109%) too favourable for the four in which HF replaces a borate's OH, and 6 (47%) off on average for the rest.", "smiles": "F[SiH]1[SiH]2[SiH2][SiH]3[SiH2][SiH]([SiH2]2)[SiH2][SiH]1[SiH2]3 + O >> O[SiH](F)[SiH]1[SiH2][SiH]2[SiH2][SiH2][SiH2][SiH]([SiH2]2)[SiH2]1", "free_energy_at_25_C_kJ_per_mol": {"ωB97M-V": -62.8, "PBE0-D3(BJ)": -40.2, "r²SCAN-D4": -54.9, "LC-ωPBE-D3(BJ)": -47.4, "CCSD(T)": -52.9, "ωB97M-V in C-PCM": -64.9}, "energy_without_thermal_terms_by_ωB97M-V_kJ_per_mol": -86.9}, "other_saddles_or_held_points": {"about": "These are the structures' own B3LYP-D4 energies, with no thermal terms, above the reactants' complex. None is on the paths above.", "list": [{"between": ["the products' complex", "intermediate 1"], "is_a_saddle": true, "energy_kJ_per_mol": 37.9, "changing_bonds_ang": ["Si–H 1.90", "O–H 1.52", "O–H 1.03", "O–H 1.19"]}]}, "starts_in_the_search": 10546, "series": ["A bond on an edge of a ten-atom cage cut from silicon and capped with H, as on a (100) face, in which what changes is the centre's groups", "SiHF–Si on an edge of a ten-atom cage cut from silicon and capped with H, as on a (100) face with each etchant"], "structures_ang": {"the separate cluster": ["F -0.754 -3.280 1.879", "Si 0.058 -1.846 1.924", "Si 1.551 -1.776 0.116", "Si 2.694 0.276 0.204", "Si 1.166 2.051 0.071", "Si -0.038 1.891 -1.937", "Si -1.201 -0.147 -2.011", "Si 0.331 -1.922 -1.885", "Si -2.692 -0.261 -0.201", "Si -1.504 -0.098 1.818", "Si -0.322 1.932 1.881", "H 0.779 -1.851 3.225", "H 2.516 -2.908 0.225", "H 3.473 0.363 1.470", "H 3.652 0.344 -0.934", "H 1.904 3.347 0.119", "H -1.000 3.023 -2.037", "H 0.899 1.978 -3.092", "H -1.965 -0.242 -3.289", "H -0.391 -3.223 -1.938", "H 1.267 -1.865 -3.041", "H -3.677 0.852 -0.287", "H -3.442 -1.546 -0.240", "H -2.432 -0.191 2.981", "H -1.295 3.058 1.814", "H 0.423 2.041 3.166"], "the reactants' complex": ["F -2.523 1.122 2.520", "Si -1.137 0.497 1.819", "Si -1.982 -1.330 0.611", "Si -3.974 -0.530 -0.348", "Si -3.497 1.302 -1.742", "Si -2.036 0.596 -3.441", "Si -0.034 -0.198 -2.498", "Si -0.609 -2.030 -1.152", "Si 0.925 1.606 -1.346", "Si -0.470 2.257 0.417", "Si -2.472 3.040 -0.535", "O 4.938 0.495 0.514", "N 0.885 -2.807 2.599", "O 2.971 1.217 2.293", "O 3.265 -1.355 -0.627", "O 1.253 -0.579 1.060", "H -0.317 0.222 3.018", "H -2.290 -2.469 1.524", "H -4.943 -0.124 0.708", "H -4.619 -1.599 -1.162", "H -4.763 1.802 -2.354", "H -1.753 1.734 -4.361", "H -2.686 -0.480 -4.242", "H 0.876 -0.642 -3.595", "H 0.575 -2.792 -0.683", "H -1.413 -2.958 -2.001", "H 0.993 2.747 -2.306", "H 2.312 1.335 -0.897", "H 0.165 3.347 1.215", "H -3.398 3.540 0.519", "H -2.193 4.172 -1.463", "H 4.427 -0.233 0.076", "H 5.700 0.061 0.926", "H 0.540 -3.584 2.030", "H 0.187 -2.648 3.330", "H 1.729 -3.142 3.070", "H 2.705 2.129 2.102", "H 3.734 1.039 1.687", "H 3.460 -2.285 -0.436", "H 2.482 -1.134 -0.059", "H 1.158 -1.389 1.652", "H 1.825 0.049 1.558"], "saddle 1": ["F -2.357 1.058 2.232", "Si -0.812 0.347 1.748", "Si -1.888 -1.389 0.574", "Si -3.917 -0.532 -0.234", "Si -3.498 1.349 -1.581", "Si -2.190 0.656 -3.405", "Si -0.145 -0.210 -2.638", "Si -0.652 -2.072 -1.297", "Si 0.957 1.530 -1.506", "Si -0.298 2.180 0.363", "Si -2.326 3.041 -0.447", "O 4.827 0.425 0.633", "N 1.124 -2.716 2.467", "O 2.879 1.174 2.407", "O 3.095 -1.517 -0.222", "O 0.953 -0.476 1.352", "H -0.409 0.255 3.176", "H -2.160 -2.579 1.437", "H -4.846 -0.178 0.875", "H -4.615 -1.545 -1.079", "H -4.792 1.892 -2.095", "H -1.943 1.809 -4.318", "H -2.920 -0.382 -4.188", "H 0.671 -0.644 -3.812", "H 0.583 -2.803 -0.907", "H -1.463 -3.009 -2.129", "H 1.069 2.669 -2.463", "H 2.343 1.137 -1.140", "H 0.440 3.256 1.093", "H -3.163 3.603 0.649", "H -2.082 4.149 -1.418", "H 4.284 -0.317 0.268", "H 5.597 0.002 1.043", "H 0.930 -3.459 1.790", "H 0.455 -2.812 3.236", "H 2.060 -2.880 2.847", "H 2.650 2.103 2.256", "H 3.642 0.993 1.802", "H 2.954 -1.515 -1.181", "H 2.264 -1.157 0.157", "H 1.049 -1.538 1.903", "H 1.653 0.102 1.750"], "intermediate 1": ["F 3.038 -0.059 -0.583", "Si 1.344 -0.505 -1.084", "Si 0.830 -0.821 1.208", "Si 0.437 -3.099 1.648", "Si -1.527 -3.863 0.619", "Si -3.341 -2.655 1.488", "Si -3.048 -0.373 1.031", "Si -1.049 0.324 2.037", "Si -2.826 -0.053 -1.281", "Si -0.875 -1.147 -1.995", "Si -1.357 -3.427 -1.677", "O 1.444 3.594 1.457", "N -0.213 3.143 -0.761", "O 3.654 2.204 0.639", "O 3.164 2.948 -1.982", "O 1.192 0.997 -1.858", "H 1.942 -1.667 -1.813", "H 1.957 -0.432 2.114", "H 1.592 -3.919 1.177", "H 0.338 -3.309 3.123", "H -1.715 -5.319 0.900", "H -4.613 -3.139 0.877", "H -3.451 -2.871 2.960", "H -4.194 0.401 1.598", "H -0.893 1.795 1.853", "H -1.128 0.090 3.509", "H -2.740 1.419 -1.529", "H -4.072 -0.516 -1.964", "H -0.880 -0.985 -3.492", "H -0.263 -4.282 -2.229", "H -2.613 -3.877 -2.350", "H 0.362 3.360 0.091", "H 1.047 3.157 2.225", "H 0.179 2.282 -1.213", "H 2.251 3.063 1.246", "H -0.166 3.927 -1.420", "H 3.476 1.290 0.310", "H 4.474 2.157 1.152", "H 3.921 2.772 -2.561", "H 3.512 2.846 -1.069", "H -1.190 2.990 -0.494", "H 1.998 1.565 -1.906"], "held point 1": ["F 2.855 -2.181 1.116", "Si 1.246 -2.082 0.823", "Si 0.467 -0.053 1.718", "Si -1.163 -0.557 3.334", "Si -3.317 -0.708 2.425", "Si -3.748 1.428 1.558", "Si -2.490 1.672 -0.404", "Si -0.190 1.470 0.045", "Si -3.101 -0.037 -1.893", "Si -2.122 -2.029 -1.119", "Si -3.513 -2.359 0.759", "O 2.926 -0.700 -2.348", "N 2.855 2.128 -2.473", "O 4.534 -0.147 -0.139", "O 3.681 2.420 0.199", "O 1.163 -2.179 -0.825", "H 0.678 -3.295 1.459", "H 1.645 0.540 2.423", "H -0.762 -1.824 4.012", "H -1.141 0.518 4.368", "H -4.254 -0.975 3.560", "H -5.195 1.583 1.229", "H -3.414 2.477 2.565", "H -2.696 3.042 -0.965", "H 0.515 1.100 -1.211", "H 0.350 2.798 0.462", "H -2.560 0.365 -3.231", "H -4.591 0.034 -2.052", "H -2.822 -3.023 -2.033", "H -3.203 -3.650 1.456", "H -4.988 -2.435 0.492", "H 3.104 2.372 -1.483", "H 2.246 -1.246 -1.885", "H 3.575 2.484 -3.111", "H 3.272 -1.254 -3.064", "H 1.951 2.543 -2.721", "H 4.046 -0.367 -0.966", "H 4.201 -0.794 0.504", "H 2.977 2.479 0.863", "H 3.981 1.476 0.215", "H 2.800 1.088 -2.545", "H 0.198 -2.123 -1.116"], "intermediate 2": ["F -3.547 0.595 -1.703", "Si -2.668 -0.689 -1.198", "Si -2.734 -0.774 1.144", "Si -2.993 1.357 2.114", "Si -1.045 2.308 3.008", "Si -0.015 0.674 4.339", "Si 0.833 -1.001 2.934", "Si -0.978 -2.127 1.949", "Si 2.215 -0.017 1.311", "Si 0.892 1.246 -0.165", "Si 0.388 3.023 1.292", "O -1.154 -0.543 -1.828", "N 2.345 0.553 -3.628", "O -0.325 0.086 -4.404", "O 2.959 -1.798 -2.241", "O 0.436 -2.840 -2.112", "H -3.284 -1.860 -1.864", "H -4.003 -1.515 1.422", "H -3.601 2.260 1.096", "H -4.000 1.199 3.204", "H -1.485 3.443 3.878", "H -0.985 0.111 5.323", "H 1.100 1.282 5.120", "H 1.560 -2.013 3.761", "H -1.579 -3.040 2.964", "H -0.507 -2.989 0.826", "H 3.312 0.678 2.061", "H 2.904 -1.154 0.618", "H 1.998 1.920 -0.965", "H 1.545 3.699 1.963", "H -0.343 4.127 0.593", "H 3.211 -1.583 -1.329", "H -0.502 0.057 -1.294", "H 2.393 1.353 -2.986", "H 2.973 0.715 -4.421", "H 1.359 0.440 -3.968", "H -0.718 -0.130 -3.529", "H -0.806 0.870 -4.709", "H 2.061 -2.211 -2.160", "H 2.632 -0.317 -3.110", "H 0.302 -3.339 -1.291", "H -0.147 -2.055 -2.018"], "saddle 2": ["F -3.493 0.624 -1.703", "Si -2.603 -0.671 -1.224", "Si -2.786 -0.818 1.117", "Si -3.071 1.270 2.163", "Si -1.097 2.276 2.930", "Si -0.013 0.708 4.298", "Si 0.761 -1.056 2.960", "Si -1.079 -2.172 2.015", "Si 2.208 -0.169 1.340", "Si 0.984 1.145 -0.178", "Si 0.293 2.955 1.163", "O -1.090 -0.505 -1.775", "N 2.407 0.541 -3.797", "O -0.350 0.321 -4.241", "O 2.988 -1.762 -2.321", "O 0.478 -2.737 -1.948", "H -3.262 -1.826 -1.890", "H -4.064 -1.563 1.338", "H -3.793 2.177 1.226", "H -3.969 1.055 3.335", "H -1.500 3.453 3.758", "H -0.948 0.212 5.349", "H 1.141 1.344 4.996", "H 1.467 -2.052 3.823", "H -1.699 -3.009 3.082", "H -0.613 -3.111 0.953", "H 3.300 0.539 2.077", "H 2.873 -1.320 0.653", "H 2.059 1.779 -1.035", "H 1.421 3.720 1.779", "H -0.482 3.957 0.368", "H 3.345 -1.559 -1.443", "H -0.288 0.187 -1.102", "H 2.629 1.390 -3.266", "H 2.930 0.550 -4.678", "H 1.375 0.514 -3.995", "H -0.689 0.031 -3.355", "H -0.795 1.164 -4.419", "H 2.088 -2.143 -2.144", "H 2.673 -0.304 -3.231", "H 0.379 -3.189 -1.096", "H -0.113 -1.946 -1.881"], "the products' complex": ["F -1.635 1.285 3.509", "Si -0.769 0.882 2.160", "Si -2.240 -0.625 1.072", "Si -2.427 -0.567 -1.274", "Si -0.922 -1.878 -2.519", "Si -0.767 -4.031 -1.598", "Si -0.065 -3.865 0.635", "Si -1.776 -2.799 1.838", "Si 2.004 -2.756 0.751", "Si 2.013 -0.714 -0.405", "Si 1.238 -0.969 -2.598", "O -1.374 4.645 1.824", "N -0.059 2.843 -1.215", "O -0.360 2.204 1.374", "O 2.214 2.895 1.581", "O 2.765 3.121 -1.078", "H 0.394 0.151 2.740", "H -3.611 -0.290 1.568", "H -2.359 0.844 -1.751", "H -3.793 -1.067 -1.603", "H -1.463 -1.969 -3.908", "H -2.092 -4.711 -1.651", "H 0.196 -4.845 -2.391", "H 0.120 -5.236 1.198", "H -1.418 -2.741 3.284", "H -2.996 -3.648 1.716", "H 3.035 -3.640 0.137", "H 2.386 -2.537 2.174", "H 3.370 -0.103 -0.365", "H 2.129 -1.879 -3.369", "H 1.219 0.354 -3.285", "H -2.273 4.532 2.164", "H -1.036 3.718 1.688", "H -0.433 2.170 -1.889", "H 0.974 2.927 -1.334", "H -0.255 2.524 -0.215", "H -0.499 3.753 -1.380", "H 1.075 0.227 0.254", "H 1.243 2.658 1.547", "H 2.257 3.734 2.064", "H 2.681 3.035 -0.093", "H 3.309 2.369 -1.355"]}, "run_times": ["search by a learned potential (OrbMol-v2) plus a model of solvation (42 atoms): 807 s on 32 vCPUs (AMD EPYC).", "convergence of saddles, with the descents to their ends, by B3LYP-D4 in C-PCM water, in PySCF, 4 runs (42 atoms): 1,728 to 3,325 s each on 32 vCPUs (AMD EPYC, Intel Xeon).", "relaxation of the lowest candidates by B3LYP-D4 in C-PCM water, in PySCF, 4 runs (42 atoms): 1,088 to 2,382 s each on 32 vCPUs (AMD EPYC, Intel Xeon).", "vibrations by B3LYP-D4 in C-PCM water, in PySCF, 26 runs (26 to 42 atoms): 902 to 2,739 s each on 32 vCPUs (AMD EPYC, Intel Xeon).", "def2-TZVPD single points in PySCF, in four functionals in SMD water, and in ωB97M-V also in C-PCM and a vacuum, 9 runs (42 atoms): 1,095 to 1,519 s each on 16 vCPUs (AMD EPYC, Intel Xeon).", "search by a learned potential (OrbMol-v2) plus a model of solvation, 5 runs (16 to 42 atoms): 46 to 915 s each on 16 vCPUs (AMD EPYC).", "relaxed scan of a bond by B3LYP-D4 in C-PCM water, in PySCF (42 atoms): 6,345 s on 32 vCPUs (AMD EPYC).", "relaxation of the lowest candidates by B3LYP-D4 in C-PCM water, in PySCF, 2 runs (26 to 29 atoms): 101 to 587 s each on 16 vCPUs (AMD EPYC, Intel Xeon).", "relaxation of the lowest candidates by B3LYP-D4 in C-PCM water, in PySCF, 6 runs (3 to 16 atoms): 17 to 155 s each on 4 vCPUs (AMD EPYC).", "vibrations by B3LYP-D4 in C-PCM water, in PySCF, 3 runs (3 to 16 atoms): 7 to 268 s each on 4 vCPUs (AMD EPYC).", "def2-TZVPD single points in PySCF, in four functionals in SMD water, and in ωB97M-V also in C-PCM and a vacuum, 3 runs (3 to 16 atoms): 18 to 152 s each on 4 vCPUs (AMD EPYC).", "search by a learned potential (OrbMol-v2) plus a model of solvation (3 atoms): 10 s on 4 vCPUs (AMD EPYC).", "def2-TZVPD single points in PySCF, in four functionals in SMD water, and in ωB97M-V also in C-PCM and a vacuum, 2 runs (26 to 29 atoms): 558 to 860 s each on 8 vCPUs (AMD EPYC)."]}